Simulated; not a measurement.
{"step": "CH3CH2CH2* → CH3CHCH2* + H*", "face": "η₂-CuAl(001)", "about": "Part of a network of reactions for the thermal atomic layer deposition of CuAl on itself. The slab was cut from the crystal at rev-vdW-DF2's lattice (a = 12.064, b = 4.085, c = 6.914 Å), and is 11.3 Å thick, with its lowest 70% of atoms held and Al and Cu outermost. That cell is monoclinic, with β = 124.9°. In rev-vdW-DF2 it had the lowest surface energy of 43 endings of 6 low-index faces that aren't polar, each in its smallest cell, at chemical potentials midway between those of the film's equilibria with its two neighbouring solids. In rev-vdW-DF2's tests of this slab with Cl, CO and an adatom, a finer k-mesh than the energies' moved an energy of adsorption by up to 0.02 eV (1.6%), a wider cell (where the site was the same) by 0.01 eV (1.1%), and more held layers by 0.05 eV (3.6%), where the percentages are of those energies' mean size. The film is taken to be this form of the crystal, though it may grow in another, or be amorphous.", "method": "Plane-wave PAW DFT in our DFT code. rev-vdW-DF2 made the structures and vibrations, from starts that learned potentials proposed, and r²SCAN+rVV10, optB88-vdW and RPBE are single points on those structures. optB88-vdW is close kin to rev-vdW-DF2, so their agreement shows little, and RPBE has no dispersion, so it binds large fragments too weakly. A star marks what is adsorbed. Each fragment is alone in its cell on a clean face, where a film that grows is crowded and rough. Energies are electronic, with no zero-point energy unless they say so. The slab is Al60Cu55, with its lowest 80 atoms held, in a cell of 1.23 nm² by 30 Å, with a dipole correction. Its k-mesh is 2×2 shifted for structures and 3×3 shifted for energies, which are extrapolated from a Gaussian smearing of 0.2 eV. Each energy had a search for lower electronic states. rev-vdW-DF2's also tested for a magnet, and the other methods have spin only where it found one. Wavenumbers are with the slab held still, so by the reduced mass the stretch of a bond to one of its atoms is too low, by up to about half where that atom is much the lighter. Reactants and products are each at their lowest found, and apart, from runs that aren't among those timed here. Atoms count as bonded within 1.22 times the sum of their covalent radii plus 0.1 Å, and hollows of different stacking aren't told apart.", "search": "The learned potential PET-MAD began 18 scans and 40 guesses with the bonds half made, and refined the lowest, which it also tried at 24 other places. Another learned potential climbed from 32 copies of the lowest tops. DFT tried 4 of the lowest paths, and a lower one may exist. Moves between sites and conformers are taken to be faster than the step. One calculator jumped between all these structures, which is the likely cause of any warning on its trajectory's energy.", "known_errors": ["Against 15 barriers of small molecules on Ru, Rh, Ir and NiAl, derived from measurements (three are those of functionals that match molecular beams, one of them RPBE), the mean absolute error was 0.41 eV (46% of the mean size) in rev-vdW-DF2, 0.50 (55%) in r²SCAN+rVV10, 0.35 (39%) in optB88-vdW and 0.16 (18%) in RPBE. On average rev-vdW-DF2 put the 7 from the gas 0.56 eV (77%) too low, the 5 splittings on the surface 0.29 eV (31%) too low and the 3 recombinations 0.28 eV (22%) too high. In rev-vdW-DF2, 29 differences between them of over 0.2 eV (0.87 on average) were 58% off, and 86% had the right sign. So rev-vdW-DF2 missed our pass mark (0.2 eV and 25%, with differences under 50% off and 85% right in sign). RPBE met it. Trends between faces are barely tested. No measured case had a halogen, a precursor or a large ligand, or was on Mo or a silicide.", "A random 162 steps were searched again on PET-MAD alone, about three times as hard and from another seed. In rev-vdW-DF2 its top was over 0.1 eV lower (about 14% of a typical barrier) in 24, and that much higher in 11. Only 10 of the lower ones were converged saddles that lead to the products, and those were at most 0.5 eV lower.", "As a test of the program alone, VASP made r²SCAN+rVV10 single points on the same structures for 1099 steps of smaller fragments without spin. Its barriers differed from our DFT code's by a mean 0.004 eV (0.6% of their mean size), and by at most 0.03."], "outcome": "The top is a saddle that was converged on DFT's forces, with a negative curvature along its mode. DFT relaxations from its two sides gave the structures before and after it. Those could stop at 0.05 eV/Å, so either may be a shelf and no true minimum.", "top_above_the_reactants_eV": {"rev-vdW-DF2": 1.13, "r²SCAN+rVV10": 1.19, "optB88-vdW": 1.1, "RPBE": 1.25, "range": "0.15 eV, 13% of their mean size (0.09 eV without RPBE)"}, "reaction_energy_eV": {"rev-vdW-DF2": 0.17, "r²SCAN+rVV10": 0.32, "optB88-vdW": 0.07, "RPBE": 0.37, "range": "0.30 eV, 129% of their mean size (0.25 eV without RPBE)", "signs": "agree"}, "rates": {"about": "By transition-state theory, at kT/h over the highest in free energy of the top and the two sides, with no tunnelling, diffusion or count of equivalent paths. Where two fragments meet, a constant is per site, and is to be multiplied by both coverages. The adsorbate's atoms vibrate harmonically on a rigid slab, with imaginary modes and those under 50 cm⁻¹ raised to that, which understates the entropy of what is loosely bound.", "°C": [200, 300, 400], "forward": {"rev-vdW-DF2_zero_point_change_to_the_top_eV": -0.14, "rev-vdW-DF2_prefactor_over_the_top_at_300_°C_per_s": "4.8e+12", "log10_rate_constant_per_s": {"rev-vdW-DF2": [2.1, 4.0, 5.4], "r²SCAN+rVV10": [1.4, 3.4, 4.9], "optB88-vdW": [2.4, 4.2, 5.6], "RPBE": [0.8, 2.9, 4.4], "range": [1.6, 1.3, 1.2], "range_without_RPBE": [1.0, 0.8, 0.7]}}, "backward": {"rev-vdW-DF2_zero_point_change_to_the_top_eV": 0.0, "rev-vdW-DF2_prefactor_over_the_top_at_300_°C_per_s": "3.5e+13", "log10_rate_constant_per_s": {"rev-vdW-DF2": [3.3, 5.1, 6.4], "r²SCAN+rVV10": [4.1, 5.8, 7.0], "optB88-vdW": [2.5, 4.5, 5.9], "RPBE": [4.0, 5.7, 6.9], "range": [1.6, 1.3, 1.1], "range_without_RPBE": [1.6, 1.3, 1.1]}}}, "in_rev-vdW-DF2": {"apart": {"CH3CH2CH2*": "C to 1 Al", "CH3CHCH2*": "C to 1 Al (×2)", "H*": "H to 1 Al"}, "along_the_path": {"before": {"eV_against_the_top_on_the_structures_mesh": -1.05, "parting_C4–H6_Å": 1.12, "bonded": "C to 1 Al"}, "top": {"eV_against_the_top_on_the_structures_mesh": 0.0, "parting_C4–H6_Å": 2.02, "bonded": "C to 1 Al; H to 1 Al"}, "after": {"eV_against_the_top_on_the_structures_mesh": -0.18, "parting_C4–H6_Å": 2.87, "bonded": "H to 1 Al"}}, "at_the_top": {"bonds_to_the_slab_Å": {"C1–Al(s)": [2.29], "H6–Al(s)": [1.63]}, "own_bonds_Å": {"C1–C4": 1.38, "C4–C7": 1.49}, "bader_charge_e": -0.81, "bader_charges_e": {"C1": -0.37, "C4": 0.01, "C7": 0.02}, "work_function_eV": {"clean": 4.09, "with_it": 3.69}, "largest_move_of_a_slab_atom_Å": 0.38, "wavenumbers_cm-1": "193i 60 81 125 150 169 312 358 413 551 676 800 889 930 941 998 1150 1237 1339 1373 1413 1430 1491 1668 2906 2950 2992 3032 3077 3095", "structure_Å": "C1 0.00 0.00 2.38; H2 -1.09 0.13 2.34; H3 0.58 0.92 2.50; C4 0.52 -1.15 2.95; H5 -0.16 -1.96 3.20; H6 0.91 -2.63 1.64; C7 1.92 -1.22 3.44; H8 2.61 -0.71 2.75; H9 2.00 -0.70 4.41; H10 2.26 -2.26 3.58; Al(s) 0.37 0.26 0.14; Al(s) 0.62 -3.35 0.21"}}, "run_times": ["a search for a fragment's poses with the learned potential PET-MAD (125 atoms): 538 s on 16 vCPUs (AMD EPYC).", "a search for a step's saddles with the learned potential PET-MAD (125 atoms): 694 s on 16 vCPUs (AMD EPYC).", "rev-vdW-DF2 search for a saddle and its ends in our DFT code, with the learned potential PET-MAD choosing the steps, 2 runs (125 atoms): 605 to 980 s each on 16 vCPUs (AMD EPYC).", "rev-vdW-DF2 relaxation of a slab in our DFT code (115 atoms): 109 s on 16 vCPUs (Intel Xeon).", "rev-vdW-DF2 single point on a slab in our DFT code, with a search for lower electronic states, 3 runs (115 to 125 atoms): 36 to 1,274 s each on 16 vCPUs (AMD EPYC, Intel Xeon).", "r²SCAN+rVV10 single point on a slab in our DFT code, with a search for lower electronic states, 2 runs (115 to 125 atoms): 228 to 774 s each on 16 vCPUs (AMD EPYC, Intel Xeon).", "optB88-vdW single point on a slab in our DFT code, with a search for lower electronic states, 2 runs (115 to 125 atoms): 74 to 135 s each on 16 vCPUs (AMD EPYC, Intel Xeon).", "RPBE single point on a slab in our DFT code, with a search for lower electronic states, 2 runs (115 to 125 atoms): 85 to 161 s each on 16 vCPUs (AMD EPYC, Intel Xeon).", "searches for saddles and their ends with a learned potential, and not DFT (125 atoms): 29 s on one shared H100.", "rev-vdW-DF2 force constants of an adsorbate by finite differences in our DFT code, 2 runs (125 atoms): 733 to 968 s each on 16 vCPUs (AMD EPYC, Intel Xeon)."]}